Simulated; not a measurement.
{"formula": "EuPdH3", "space_group": "Pm-3m", "property": "surface energy and work function", "of": {"face": "(1 1 0)", "termination": "half a plane of H, with EuPdH at 1.34 Å beneath it as cut"}, "method": {"name": "r²SCAN on a slab", "program": "dft", "known_error": "In our r²SCAN tests on four faces of Fe and Ni, work functions were 0.25 to 1.0 eV too low, and Fe's mean surface energy matched measurement; other magnets' are untested."}, "notes": ["The slab was started in the crystal's magnetic order, and no other was tried at the face.", "The surface stress is rough: in our test on one face of a metal, it went from 0.8 to 1.9 N/m with the mesh and the thickness.", "The moments are sizes, for each element's outermost atoms, however deep those lie. Each is within a sphere whose radius is about 0.4 of its atom's shortest bond, so a change in that bond at the face changes the value by that alone.", "The cut leaves half of one plane on each side, and a face that ends in a whole plane can have very different values.", "The cut breaks 29.6 Eu–H (2.68 Å), 19.7 Eu–Pd (3.28 Å), 9.9 Eu–Eu (3.79 Å) and 9.9 Pd–H (1.89 Å) bonds per nm², for the two new faces together.", "The slab is bare and stoichiometric. A learned potential (PET-OMat) chose its cut and starting positions, from which r²SCAN relaxed it. A reconstruction may have been missed, and no other thickness was tried.", "The remaining notes are on the crystal's structure and ground state.", "r²SCAN puts Eu's filled 4f levels too high, which narrows the gap of a compound of divalent Eu or closes it, and its volume can be 5% too small.", "r²SCAN can choose the wrong magnetic order in a metal."], "values": {"surface_energy_J_per_m2": 0.79, "work_function_eV": 3.36, "tensile_surface_stress_averaged_over_directions_N_per_m": 0.9, "outer_atoms_move_out_from_slab_middle_A": {"H": -0.28}, "moment_within_spheres_of_topmost_atoms_μB": {"Eu": 6.7}, "their_moment_within_spheres_in_the_crystal_μB": {"Eu": 6.74}}, "structure": {"cell": {"a": 3.789}, "sites": [["Eu", "1a", 0, 0, 0], ["Pd", "1b", 0.5, 0.5, 0.5], ["H", "3c", 0, 0.5, 0.5]], "relaxed_in": "r²SCAN", "starting_structure": "a measured one, of the deuterated compound, from the Crystallography Open Database", "slab": {"atoms": 20, "thickness_A": 10.7, "surface_cell": {"a": 3.79, "b": 5.36, "gamma": 90.0}}}, "ground_state": {"method": "r²SCAN", "program": "dft", "energy_above_hull_meV_per_atom": 0, "magnetic_order": "ferromagnetic"}, "run_times": {"this_property": ["The learned potential PET-OMat, first guess at the structure, which DFT may not use (5 atoms): 9 s on 4 vCPUs (Intel Xeon).", "The learned potential PET-OMat, screening and relaxations of candidate slabs, 3 runs (at most 96 atoms): from 25 s (1 face) to 1.7 min (7 faces) on 16 vCPUs, summing to 3.1 min.", "r²SCAN relaxation in a fixed cell, 5 runs (spin-polarised, cell with vacuum): from 21 s (15 atoms, 100 k-points, 6 steps) to 2.2 min (50 atoms, 28 k-points, 7 steps) on 16 vCPUs (AMD EPYC), summing to 4.2 min.", "r²SCAN single point, 7 runs (spin-polarised): from 15 s (10 atoms, 2,178 k-points) to 2.0 min (50 atoms, 66 k-points, cell with vacuum) on 16 vCPUs (AMD EPYC), summing to 5.5 min.", "r²SCAN single point, 3 runs (5 atoms, spin-polarised): from 28 s (4,050 k-points) to 82 s (4,125 k-points) on 4 vCPUs (AMD EPYC), summing to 3.0 min.", "Together these used 3.6 vCPU-hours.", "These runs were for 5 cuts of its faces together."]}}